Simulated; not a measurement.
{"series": "elimination from an adsorbed fragment, as the face changes (reaction: Si₂H₅* → SiH* + SiH₄(g); crystal: Ge; cover of the other sites: H)", "what_changes": "the face", "about": "These values are gathered from the members' own records, and the series may have further members that aren't given here. A pair of members is compared in the methods that have both. The methods disagree on it if two put it in opposite orders, each by more than any stated margin, and it's otherwise too close to tell if one is within that margin. Signs are counted likewise. A percentage is null where the mean size is within the margin. Agreement between methods doesn't show that they're right.", "quantities": [{"quantity": "the barrier from the lowest earlier minimum on the surface to the saddle, in eV", "methods_and_checks": ["Plane-wave PAW DFT on slabs in the DFT code, with no zero-point terms. A learned potential proposed the structures, r²SCAN+rVV10 converged them, and any other method is a single point on those. This sort of step hasn't been checked against measurements. Where 17 of our saddles' energies from the gas were set against experiments, mostly for small molecules on silicon and metals, r²SCAN+rVV10 was off by 0.38 eV on average (70% of their mean size), and too low in 16. On the same structures the error was 0.30 eV (55%) in rev-vdW-DF2, 0.28 eV (51%) in RPBE. RPBE has no dispersion term, so can put a state that dispersion binds, as it does a large adsorbed molecule, far too high. The methods' agreement is therefore also counted without it. A value “on a cluster” is a hybrid's on the slab, corrected to the named method on a cluster that is cut from it, and so isn't independent of that hybrid's."], "members": [{"member": "(001)-2×1, at the two atoms of one dimer (Ge–Si₂H₅ and Ge–H)", "r²SCAN+rVV10": 1.88, "CCSD(T) on a cluster": 1.88, "HSE06-D3(BJ)": 1.83, "rev-vdW-DF2": 1.67, "RPBE": 1.89, "ωB97M-V": 1.79}, {"member": "(110), at two bonded surface atoms (Ge–Si₂H₅ and Ge–H)", "r²SCAN+rVV10": 1.78, "CCSD(T) on a cluster": 1.95, "HSE06-D3(BJ)": 1.73, "rev-vdW-DF2": 1.53, "RPBE": 1.6, "ωB97M-V": 1.83}], "agreement": {"margin": 0.03, "all methods but CCSD(T) on a cluster and RPBE": {"on_each_member's_sign": {"agree": 2, "disagree": 0}, "on_each_pair's_order": {"agree": 0, "disagree": 1}}, "all methods": {"on_each_member's_sign": {"agree": 2, "disagree": 0}, "on_each_pair's_order": {"agree": 0, "disagree": 1}}, "HSE06-D3(BJ) against r²SCAN+rVV10": {"on_each_member's_sign": {"agree": 2, "disagree": 0}, "on_each_pair's_order": {"agree": 1, "disagree": 0}, "mean_difference": -0.05, "mean_absolute_difference_as_percent_of_the_mean_size": 2.7, "mean_absolute_difference_in_changes_between_members_as_percent_of_their_mean_size": 0.0}, "rev-vdW-DF2 against r²SCAN+rVV10": {"on_each_member's_sign": {"agree": 2, "disagree": 0}, "on_each_pair's_order": {"agree": 1, "disagree": 0}, "mean_difference": -0.23, "mean_absolute_difference_as_percent_of_the_mean_size": 12.6, "mean_absolute_difference_in_changes_between_members_as_percent_of_their_mean_size": 40.0}, "ωB97M-V against r²SCAN+rVV10": {"on_each_member's_sign": {"agree": 2, "disagree": 0}, "on_each_pair's_order": {"agree": 0, "disagree": 1}, "mean_difference": -0.02, "mean_absolute_difference_as_percent_of_the_mean_size": 3.8, "mean_absolute_difference_in_changes_between_members_as_percent_of_their_mean_size": 140.0}, "CCSD(T) on a cluster against r²SCAN+rVV10": {"on_each_member's_sign": {"agree": 2, "disagree": 0}, "on_each_pair's_order": {"agree": 0, "disagree": 1}, "mean_difference": 0.085, "mean_absolute_difference_as_percent_of_the_mean_size": 4.6, "mean_absolute_difference_in_changes_between_members_as_percent_of_their_mean_size": 170.0}, "RPBE against r²SCAN+rVV10": {"on_each_member's_sign": {"agree": 2, "disagree": 0}, "on_each_pair's_order": {"agree": 1, "disagree": 0}, "mean_difference": -0.085, "mean_absolute_difference_as_percent_of_the_mean_size": 5.2, "mean_absolute_difference_in_changes_between_members_as_percent_of_their_mean_size": 190.0}}}, {"quantity": "the largest rise on the whole way from the reactants to the products, any desorption included, in eV", "methods_and_checks": ["Plane-wave PAW DFT on slabs in the DFT code, with no zero-point terms. A learned potential proposed the structures, r²SCAN+rVV10 converged them, and any other method is a single point on those. This sort of step hasn't been checked against measurements. Where 17 of our saddles' energies from the gas were set against experiments, mostly for small molecules on silicon and metals, r²SCAN+rVV10 was off by 0.38 eV on average (70% of their mean size), and too low in 16. On the same structures the error was 0.30 eV (55%) in rev-vdW-DF2, 0.28 eV (51%) in RPBE. RPBE has no dispersion term, so can put a state that dispersion binds, as it does a large adsorbed molecule, far too high. The methods' agreement is therefore also counted without it. A value “on a cluster” is a hybrid's on the slab, corrected to the named method on a cluster that is cut from it, and so isn't independent of that hybrid's."], "members": [{"member": "(001)-2×1, at the two atoms of one dimer (Ge–Si₂H₅ and Ge–H)", "r²SCAN+rVV10": 2.03, "CCSD(T) on a cluster": 2.07, "HSE06-D3(BJ)": 2.09, "rev-vdW-DF2": 1.81, "RPBE": 1.91, "ωB97M-V": 2.01}, {"member": "(110), at two bonded surface atoms (Ge–Si₂H₅ and Ge–H)", "r²SCAN+rVV10": 1.99, "CCSD(T) on a cluster": 2.23, "HSE06-D3(BJ)": 2.08, "rev-vdW-DF2": 1.65, "RPBE": 1.6, "ωB97M-V": 2.17}], "agreement": {"margin": 0.03, "all methods but CCSD(T) on a cluster and RPBE": {"on_each_member's_sign": {"agree": 2, "disagree": 0}, "on_each_pair's_order": {"agree": 0, "disagree": 1}}, "all methods": {"on_each_member's_sign": {"agree": 2, "disagree": 0}, "on_each_pair's_order": {"agree": 0, "disagree": 1}}, "HSE06-D3(BJ) against r²SCAN+rVV10": {"on_each_member's_sign": {"agree": 2, "disagree": 0}, "on_each_pair's_order": {"agree": 0, "disagree": 0, "too_close_to_tell": 1}, "mean_difference": 0.075, "mean_absolute_difference_as_percent_of_the_mean_size": 3.7, "mean_absolute_difference_in_changes_between_members_as_percent_of_their_mean_size": 75.0}, "rev-vdW-DF2 against r²SCAN+rVV10": {"on_each_member's_sign": {"agree": 2, "disagree": 0}, "on_each_pair's_order": {"agree": 1, "disagree": 0}, "mean_difference": -0.28, "mean_absolute_difference_as_percent_of_the_mean_size": 13.9, "mean_absolute_difference_in_changes_between_members_as_percent_of_their_mean_size": 300.0}, "ωB97M-V against r²SCAN+rVV10": {"on_each_member's_sign": {"agree": 2, "disagree": 0}, "on_each_pair's_order": {"agree": 0, "disagree": 1}, "mean_difference": 0.08, "mean_absolute_difference_as_percent_of_the_mean_size": 5.0, "mean_absolute_difference_in_changes_between_members_as_percent_of_their_mean_size": 500.0}, "CCSD(T) on a cluster against r²SCAN+rVV10": {"on_each_member's_sign": {"agree": 2, "disagree": 0}, "on_each_pair's_order": {"agree": 0, "disagree": 1}, "mean_difference": 0.14, "mean_absolute_difference_as_percent_of_the_mean_size": 7.0, "mean_absolute_difference_in_changes_between_members_as_percent_of_their_mean_size": 500.0}, "RPBE against r²SCAN+rVV10": {"on_each_member's_sign": {"agree": 2, "disagree": 0}, "on_each_pair's_order": {"agree": 1, "disagree": 0}, "mean_difference": -0.255, "mean_absolute_difference_as_percent_of_the_mean_size": 12.7, "mean_absolute_difference_in_changes_between_members_as_percent_of_their_mean_size": 675.0}}}, {"quantity": "the reaction energy, in eV", "methods_and_checks": ["Plane-wave PAW DFT on slabs in the DFT code, with no zero-point terms. A learned potential proposed the structures, r²SCAN+rVV10 converged them, and any other method is a single point on those. This sort of step hasn't been checked against measurements. Where 17 of our saddles' energies from the gas were set against experiments, mostly for small molecules on silicon and metals, r²SCAN+rVV10 was off by 0.38 eV on average (70% of their mean size), and too low in 16. On the same structures the error was 0.30 eV (55%) in rev-vdW-DF2, 0.28 eV (51%) in RPBE. RPBE has no dispersion term, so can put a state that dispersion binds, as it does a large adsorbed molecule, far too high. The methods' agreement is therefore also counted without it. A value “on a cluster” is a hybrid's on the slab, corrected to the named method on a cluster that is cut from it, and so isn't independent of that hybrid's."], "members": [{"member": "(001)-2×1, at the two atoms of one dimer (Ge–Si₂H₅ and Ge–H)", "r²SCAN+rVV10": 1.99, "CCSD(T) on a cluster": 1.99, "HSE06-D3(BJ)": 2.01, "rev-vdW-DF2": 1.78, "RPBE": 1.7, "ωB97M-V": 1.93}, {"member": "(110), at two bonded surface atoms (Ge–Si₂H₅ and Ge–H)", "r²SCAN+rVV10": 1.99, "CCSD(T) on a cluster": 2.23, "HSE06-D3(BJ)": 2.08, "rev-vdW-DF2": 1.65, "RPBE": 1.44, "ωB97M-V": 2.17}], "agreement": {"margin": 0.03, "all methods but CCSD(T) on a cluster and RPBE": {"on_each_member's_sign": {"agree": 2, "disagree": 0}, "on_each_pair's_order": {"agree": 0, "disagree": 1}}, "all methods": {"on_each_member's_sign": {"agree": 2, "disagree": 0}, "on_each_pair's_order": {"agree": 0, "disagree": 1}}, "HSE06-D3(BJ) against r²SCAN+rVV10": {"on_each_member's_sign": {"agree": 2, "disagree": 0}, "on_each_pair's_order": {"agree": 0, "disagree": 0, "too_close_to_tell": 1}, "mean_difference": 0.055, "mean_absolute_difference_as_percent_of_the_mean_size": 2.8, "mean_absolute_difference_in_changes_between_members_as_percent_of_their_mean_size": null}, "rev-vdW-DF2 against r²SCAN+rVV10": {"on_each_member's_sign": {"agree": 2, "disagree": 0}, "on_each_pair's_order": {"agree": 0, "disagree": 0, "too_close_to_tell": 1}, "mean_difference": -0.275, "mean_absolute_difference_as_percent_of_the_mean_size": 13.8, "mean_absolute_difference_in_changes_between_members_as_percent_of_their_mean_size": null}, "ωB97M-V against r²SCAN+rVV10": {"on_each_member's_sign": {"agree": 2, "disagree": 0}, "on_each_pair's_order": {"agree": 0, "disagree": 0, "too_close_to_tell": 1}, "mean_difference": 0.06, "mean_absolute_difference_as_percent_of_the_mean_size": 6.0, "mean_absolute_difference_in_changes_between_members_as_percent_of_their_mean_size": null}, "CCSD(T) on a cluster against r²SCAN+rVV10": {"on_each_member's_sign": {"agree": 2, "disagree": 0}, "on_each_pair's_order": {"agree": 0, "disagree": 0, "too_close_to_tell": 1}, "mean_difference": 0.12, "mean_absolute_difference_as_percent_of_the_mean_size": 6.0, "mean_absolute_difference_in_changes_between_members_as_percent_of_their_mean_size": null}, "RPBE against r²SCAN+rVV10": {"on_each_member's_sign": {"agree": 2, "disagree": 0}, "on_each_pair's_order": {"agree": 0, "disagree": 0, "too_close_to_tell": 1}, "mean_difference": -0.42, "mean_absolute_difference_as_percent_of_the_mean_size": 21.1, "mean_absolute_difference_in_changes_between_members_as_percent_of_their_mean_size": null}}}]}